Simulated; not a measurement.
{"material": "amorphous Hf₅₃Y₄₇ oxynitride with 10% N", "nominal_atomic_percent": {"Hf": 19.77, "N": 6.27, "O": 56.43, "Y": 17.53}, "how_its_cells_were_made": "The learned potential PET-MAD-S 1.6 cooled 6 melts of about 101 atoms (starting temperature 4400 to 4500 K) at 97 to 290 K/ps, with its pressure corrected to DFT's, to 45% of their starting temperature, and then to 300 K in a few ps. VASP, in r²SCAN+rVV10 without spin, then relaxed each glass's atoms and volume at 0 K. Springs kept the hot anions from pairing. So fast a quench leaves more disorder than a real glass has, and the composition may really crystallise or unmix.", "cell": "Number 6 of 6. One cell's values scatter about the glass's.", "atoms_in_the_cell": {"Hf": 20, "N": 6, "O": 58, "Y": 18}, "structure": {"method": "A learned potential's quench, last relaxed in r²SCAN+rVV10 by our DFT code.", "cubic_cell_side_angstrom": 11.125, "positions_angstrom": {"Hf": [[0.38, 0.81, 4.83], [0.27, 8.03, 5.21], [8.0, 2.78, 1.2], [10.1, 5.56, 2.53], [3.07, 6.65, 9.07], [5.12, 3.62, 7.99], [6.74, 0.95, 6.47], [6.12, 9.45, 3.7], [8.48, 3.88, 8.71], [2.11, 5.15, 6.28], [10.73, 1.37, 8.45], [6.4, 6.31, 2.12], [0.99, 7.94, 11.09], [5.72, 9.25, 8.06], [4.98, 6.38, 5.64], [0.09, 2.36, 1.94], [10.51, 6.34, 7.78], [6.14, 6.52, 9.13], [6.71, 1.23, 9.81], [9.15, 9.16, 8.19]], "N": [[6.36, 6.06, 4.14], [4.71, 8.01, 9.39], [4.51, 5.21, 9.36], [0.35, 6.09, 5.86], [6.17, 0.01, 4.8], [9.72, 8.02, 6.67]], "O": [[6.65, 6.25, 11.03], [4.31, 5.56, 1.84], [10.68, 10.46, 8.72], [6.14, 7.43, 6.97], [8.37, 6.82, 1.94], [7.16, 2.36, 8.1], [1.44, 3.37, 0.68], [10.27, 2.12, 3.86], [6.55, 1.39, 0.62], [10.4, 10.41, 4.19], [8.77, 9.23, 0.36], [1.19, 5.58, 8.37], [4.91, 2.4, 9.72], [10.44, 7.87, 9.39], [5.38, 4.41, 6.07], [9.44, 5.51, 9.51], [4.61, 8.16, 4.62], [1.98, 6.2, 10.78], [4.08, 9.96, 7.28], [4.03, 10.41, 3.14], [3.97, 2.76, 1.24], [3.56, 0.02, 0.53], [5.83, 10.55, 9.68], [0.79, 0.86, 0.64], [7.81, 8.58, 4.28], [4.99, 1.7, 6.99], [2.71, 8.48, 1.05], [8.84, 0.99, 9.67], [10.58, 1.61, 6.51], [6.78, 4.32, 1.86], [5.45, 8.17, 1.98], [7.47, 3.42, 10.47], [0.15, 9.36, 1.19], [9.42, 1.28, 1.57], [1.79, 8.66, 3.83], [9.29, 4.85, 6.99], [7.38, 10.37, 2.45], [6.86, 4.92, 8.16], [1.47, 3.39, 5.36], [7.64, 8.09, 9.05], [7.53, 10.4, 7.48], [1.54, 1.17, 8.88], [1.51, 1.32, 3.17], [8.92, 4.84, 4.04], [3.18, 5.66, 4.52], [2.01, 8.56, 9.49], [9.79, 3.89, 1.2], [3.18, 3.69, 7.36], [7.88, 2.22, 5.47], [7.11, 2.13, 2.91], [3.36, 6.6, 7.03], [2.09, 0.43, 5.84], [10.24, 7.29, 3.67], [10.77, 6.5, 0.77], [0.54, 4.39, 2.99], [1.44, 9.03, 6.47], [4.42, 2.77, 3.88], [10.43, 3.17, 9.16]], "Y": [[2.73, 1.8, 10.75], [8.3, 6.74, 5.21], [3.34, 2.22, 5.73], [10.38, 3.79, 5.33], [3.23, 9.74, 5.22], [10.0, 10.9, 0.01], [2.91, 4.01, 2.75], [5.09, 1.18, 2.4], [5.25, 4.16, 0.13], [1.96, 10.45, 1.99], [4.69, 9.29, 0.14], [0.3, 4.73, 10.53], [9.2, 8.92, 2.52], [3.43, 7.4, 2.85], [8.75, 7.18, 10.85], [6.59, 3.77, 4.29], [1.98, 10.21, 8.13], [8.39, 0.72, 3.8]]}}, "density": {"method": "The volume that VASP's r²SCAN+rVV10 gave after the learned potential's quench.", "known_error": "It was 4% from the measured density (root mean square) in 45 oxide glasses and dense films.", "g_per_cm3": 7.46}, "thermal_conductivity": {"method": "Calculated by the harmonic theory of Allen and Feldman, in r²SCAN+rVV10 without spin, by our plane-wave PAW DFT code. That relaxed the cell's atoms again at its volume, to 0.003 eV/Å, and found its force constants by perturbation theory, at 500 eV and Γ. They were interpolated to 4×4×4 wavevectors, with the long-ranged forces of the Born charges. A mode's diffusivity sums its couplings to the others by the heat flux, and we gave that sum's delta function a Gaussian's standard deviation of 1 meV, which is four spacings of the lower half of the modes. The modes have Bose–Einstein statistics, and the structure is frozen at every temperature. Anharmonicity, the long free paths of sound waves, any electrons' heat and a film's interfaces are left out.", "known_error": "It usually reads low, and it failed its check on films. For about 55 bulk oxide glasses at room temperature, it gave a median 0.8 of the measured value, and 0.65 to 1.1 for eight in ten. About a quarter of those were measured as diffusivities, which we multiplied by our own heat capacities. For 19 oxide and nitride films the median was 0.8 too, but that range was 0.5 to 1.6, and it predicted the changes between one laboratory's films no better than assuming none. In–Zn and In–Ga–Zn oxides read 0.45 to 0.75, and no oxide of Hf or Zr could be checked. Other temperatures are nearly unchecked, and the cold values can be much lower still, as Si₃N₄'s was at 100 K.", "at_300_k_w_per_m_k": 0.825, "along_x_y_and_z_at_300_k_w_per_m_k": [0.786, 0.88, 0.808], "by_temperature_w_per_m_k": {"100 K": 0.424, "150 K": 0.579, "200 K": 0.691, "250 K": 0.77, "300 K": 0.825, "400 K": 0.892, "500 K": 0.928, "600 K": 0.95}}, "dielectric_response": {"method": "Perturbation theory in r²SCAN+rVV10 by our DFT code, on a shifted 2×2×2 mesh, with the ions' part from the harmonic modes at Γ. One soft mode can dominate that part in a cell.", "known_error": "These weren't themselves checked against measurements. In 356 oxide cells both constants were a median 2% above those of a method in VASP, whose static constant erred by about 25% against measured oxides. That one was 1.6 to 1.8 times too high for five of nine films with much La or Zr, and only 0.4 to 0.6 of the four highest measured constants, those of Nb₂O₅, SrTa₂O₆, LaLuO₃ and a bismuth borate.", "electronic_dielectric_constant": 4.37, "static_dielectric_constant": 19.8, "mean_born_charges_e": {"Hf": 4.78, "N": -3.07, "O": -2.51, "Y": 3.81}}, "notes_on_the_results": {"remarks": ["1 of the 6 melts showed Bragg peaks at first, and ended amorphous only when cooled again, faster."]}, "run_times": ["r²SCAN+rVV10 relaxation, perturbation theory with a field and Allen–Feldman sums in our DFT code (102 atoms): 778 s on 16 vCPUs (AMD EPYC)."]}